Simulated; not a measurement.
{"formula": "Sr3GeAs4", "space_group": "Pnma", "property": "relaxed structure and formation energy", "method": {"name": "r²SCAN+rVV10", "program": "dft"}, "notes": ["A learned potential took the relaxation's first steps, and DFT finished it. No distortion of lower symmetry was looked for, except any that an order of spins or orbitals brings, so the crystal may be unstable against one.", "The hull is built from a list of measured and predicted phases of these elements, in the same method. Most of those were relaxed by a learned potential and then loosely by DFT, which in a few left the potential's cell as it was.", "A label such as Sr1 counts that element's sites, in the structure's order.", "Our list of phases has no other structure of this formula, so none was compared."], "caution": "Some of these results are doubtful; see the notes after them.", "values": {"formation_energy_eV_per_atom": -0.987, "energy_above_hull_meV_per_atom": 66, "cohesive_energy_eV_per_atom": 3.75, "band_gap_eV": 0.86, "gap_is_direct": false, "least_direct_gap_eV": 0.9, "density_g_per_cm3": 4.85, "volume_Å3_per_atom": 27.17, "magnetic_order": "none", "dimensions_of_bonding": 3, "is_polar": false, "nearest_neighbours_Å": {"Ge–As": 2.36, "Sr–As": 3.01}, "neighbours": {"Sr1": "7 As at 3.01 to 3.34 Å", "Sr2": "7 As at 3.05 to 3.57 Å [1 more As at 4.04 Å]", "Ge": "4 As (1 at 2.36, 1 at 2.43 and 2 at 2.50 Å) [GeAs₄, with angles of 94, 112, 114 and 124°]", "As1": "1 Ge at 2.43 Å and 6 Sr at 3.16 to 3.57 Å", "As2": "1 Ge at 2.36 Å and 5 Sr (1 at 3.01 and 4 at 3.05 Å)", "As3": "1 Ge at 2.50 Å, 1 As at 2.53 Å (Ge–As–As 121°) and 5 Sr at 3.22 to 3.51 Å"}, "shortest_distances_of_other_pairs_Å": {"Sr–Ge": 3.52, "Sr–Sr": 3.89}, "lowest_mixture_of_other_formulas": [{"formula": "Sr3Ge2As4", "space_group": "P2_1/c", "share_of_atoms": 0.562, "formation_energy_eV_per_atom": -0.968, "structure_is_from": "the Materials Project"}, {"formula": "Sr3As4", "space_group": "Fdd2", "share_of_atoms": 0.438, "formation_energy_eV_per_atom": -1.163, "structure_is_from": "the Materials Project"}], "energy_above_that_mixture_meV_per_atom": 66}, "structure": {"cell": {"a": 8.367, "b": 10.626, "c": 9.781}, "sites": [["Sr", "4c", 0.1572, 0.25, 0.0889], ["Sr", "8d", 0.0402, 0.5516, 0.3124], ["Ge", "4c", 0.2675, 0.25, 0.5481], ["As", "4c", 0.0343, 0.25, 0.4007], ["As", "4c", 0.1989, 0.25, 0.7827], ["As", "8d", 0.1348, 0.5418, 0.9633]], "relaxed_in": "r²SCAN+rVV10", "before_relaxation": {"source": "a calculated one from the Alexandria database", "space_group": "Pnma", "cell": {"a": 8.491, "b": 10.71, "c": 9.911}, "sites": [["Sr", "4c", 0.1571, 0.25, 0.0895], ["Sr", "8d", 0.0412, 0.5525, 0.3123], ["Ge", "4c", 0.2675, 0.25, 0.5479], ["As", "4c", 0.0345, 0.25, 0.3998], ["As", "4c", 0.1972, 0.25, 0.7837], ["As", "8d", 0.1346, 0.541, 0.9619]]}}, "notes_on_the_results": {"notes": ["Through its 7 As, Sr1 shares faces with 6 Sr, edges with 2 Sr and 1 Ge, and corners with 8 Sr and 5 Ge. Through its 7 As, Sr2 shares faces with 4 Sr, edges with 4 Sr and 3 Ge, and corners with 10 Sr and 1 Ge. Through its 4 As, Ge shares edges with 7 Sr, and corners with 7 Sr.", "The formation energy is relative to fcc Sr (ferromagnetic in r²SCAN+rVV10, unlike the real metal; the moments lower that metal by about 8 meV per Sr atom), diamond Ge and grey As.", "No moments survive from a start with parallel spins.", "The band gap is indirect, from a point near k = (0.4, 0, 0) to Γ. The least direct gap lies at a point near k = (0.3, 0, 0). Here k is in the reciprocal axes of the conventional cell.", "At its size, the gap in r²SCAN+rVV10 is typically 20 to 40% too narrow, by our tests, and can be under half the real one."], "on_the_method": {"known_error": "On compounds with a large volume per atom in our tests, it missed measured formation enthalpies by 0.06 eV per atom and volumes by 1.7% on average. Its competing phases and elements may have used any of our builds. Put on one zero, their energies agreed within 0.13 meV per atom in nine of ten, but about one magnetic run in fifty ended in another state."}}, "run_times": {"relaxation_and_ground_state": ["The learned potential PET-MAD, first guess at the structure, which DFT may not use (32 atoms): 12 s on 4 vCPUs (AMD EPYC).", "r²SCAN+rVV10 single point, 2 runs (32 atoms): 16 s (3×3×3 k-mesh, spin-polarised) and 36 s (54 k-points) on 16 vCPUs.", "r²SCAN+rVV10 relaxation (32 atoms, 24 k-points, 9 steps): 30 s on 16 vCPUs (AMD EPYC).", "r²SCAN+rVV10 single point with band energies, 2 runs (32 atoms, 36 k-points): 35 s (bands at 67 k-points) and 44 s (bands at 34 k-points) on 16 vCPUs (AMD EPYC).", "Together these used 44 vCPU-minutes."]}}